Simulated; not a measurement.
{"formula": "Ca2GeS4", "space_group": "P2_1", "property": "orbital make-up of the electronic states", "method": {"name": "r²SCAN, with Löwdin's projections of the states", "program": "our DFT code", "known_error": "In our tests on 61 crystals, our DFT code and VASP agreed within 0.05 eV on a centre and 1 point on a share nine times in ten, but another choice of orbitals often changes a share by 10 to 60% of itself, and typically moves a centre by 0.1 eV, or by 0.3 for an early metal's d and 0.7 for a metal's p."}, "notes": ["Our DFT code projects the states on free atoms' orbitals, made orthogonal by Löwdin's method, and our own script averages over energy, so counts and shares are approximate.", "A shell's centre is the mean energy of the middle 80% of its filled states, over all its element's atoms, and its marks are the means around their 10% and 90% points. Its count includes its share of the bonds, so a formally empty shell has one too.", "Energies are from the valence-band top, and states are counted down to −17 eV. A shell may have gaps between its marks, so its centre is a mean and needn't be a level. Weight in a distant band can pull a mark far out, and the centre too.", "The shares of the highest filled and the lowest empty state are means over any states that are degenerate with them. Those within 0.3 eV can differ, since a flatter band nearby can outweigh that state.", "The rest of the states lies in shells that aren't named, such as most elements' outer s, or in no orbital, as between the atoms. Most metals' empty p shells aren't projected on, so their neighbours' counts and shares take in part of that weight.", "The empty d shell of Ca is projected on for the shares, and not for the counts.", "The d shell of Ca is wide enough to take in part of the neighbours' states, so its weight in the filled states can be too high.", "The remaining notes are on the crystal's structure and ground state.", "The gap in r²SCAN is typically 20 to 30% too narrow, by our tests."], "caution": "The crystal's structure or ground state is in some doubt; see the notes after the results.", "structure": {"cell": {"a": 6.539, "b": 6.745, "c": 7.68, "beta": 107.41}, "sites": [["Ca", "2a", 0.2194, 0, 0.0525], ["Ca", "2a", 0.2513, 0.0196, 0.5621], ["Ge", "2a", 0.241, 0.4651, 0.8083], ["S", "2a", 0.0112, 0.7327, 0.2608], ["S", "2a", 0.0338, 0.7311, 0.7533], ["S", "2a", 0.4304, 0.4073, 0.0927], ["S", "2a", 0.44, 0.4196, 0.6246]], "relaxed_in": "r²SCAN", "starting_structure": "a calculated one from the Open Quantum Materials Database"}, "values": {"filled_shells": {"Ge 4s": {"electrons_per_atom": 1.2, "centre_eV": -9.88, "lower_mark_eV": -13.6, "upper_mark_eV": -6.6}, "Ge 4p": {"electrons_per_atom": 2.3, "centre_eV": null, "lower_mark_eV": null, "upper_mark_eV": -2.7}, "S 3p": {"electrons_per_atom": 5.0, "centre_eV": -1.79, "lower_mark_eV": -4.2, "upper_mark_eV": -0.4}}, "shares_within_0.3_eV_of_the_valence_band_top_percent": {"S 3p": 94, "Ca 3d": 4, "the rest": 2}, "shares_within_0.3_eV_of_the_conduction_band_bottom_percent": {"S 3p": 35, "Ge 4s": 32, "Ca 3d": 16, "Ge 4p": 1, "the rest": 15}, "shares_of_the_highest_filled_state_percent": {"S 3p": 95, "Ca 3d": 2, "the rest": 2}, "shares_of_the_lowest_empty_state_percent": {"Ge 4s": 34, "S 3p": 33, "Ca 3d": 14, "the rest": 18}}, "ground_state": {"method": "r²SCAN", "program": "our DFT code", "energy_above_hull_meV_per_atom": 58, "magnetic_order": "none"}, "notes_on_the_results": {"notes": ["Part of Ge 4p lies far down, among the s bands, which pull its lower mark down to −11.9 eV, and can pull its centre too, which comes out at −6.21 eV, so neither is given as a value.", "The remaining notes are on the crystal's structure and ground state.", "The crystal lies 58 meV per atom above another structure of this formula, one from the Materials Project in space group Pnma."]}, "run_times": {"this_property": ["Our DFT code, r²SCAN single point with density of states, 2 runs (14 atoms, 4×4×4 k-mesh, 648-point k-mesh for the density of states): 79 to 84 s each on 16 vCPUs (Intel Xeon).", "Of these, the runs added for the analysis of the shells (methods run: r²SCAN) used 22 vCPU-minutes.", "Of these, the runs added for the analysis of the band edges (methods run: r²SCAN) used 21 vCPU-minutes.", "A calculation may also rest on runs that weren't added for it."]}}